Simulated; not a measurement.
{"formula": "Hf5MnFe4", "space_group": "P4/mmm", "property": "Bader charges", "method": {"name": "r²SCAN, with Bader's analysis of the density", "program": "our DFT code", "known_error": "In our tests on over 100 crystals, our DFT code's and VASP's mean charges of an element differed by 0.01 e in the median, and by about 0.3 e at most, in perchlorates, where our DFT code's match a calculation with all the electrons."}, "notes": ["Sites are numbered by element in the order of the structure's list, and are given only where an element's atoms differ by 0.05 e or more.", "A Bader charge is not an oxidation state: in a salt it's usually smaller, and in an alloy it also counts how the atoms share the space.", "Our own script averages the atoms' charges, and gives any maximum of the density on a bond between two like atoms of a non-metal or metalloid to those atoms.", "Electrons between the atoms, as in an electride, count as an atom's unless the density has a maximum there.", "The values leave out spin–orbit coupling.", "The remaining notes are on the crystal's structure and ground state.", "r²SCAN puts the magnetic metals Cr, Fe and Co too low in energy beside many of their compounds, so one that has been made can seem unstable, most of all where that element is among its competing phases.", "r²SCAN can give a metal moments that are too large, or that the real one lacks, and can choose the wrong order."], "structure": {"cell": {"a": 3.163, "c": 15.789}, "sites": [["Hf", "1a", 0, 0, 0], ["Hf", "2g", 0, 0, 0.1962], ["Hf", "2g", 0, 0, 0.3921], ["Mn", "1d", 0.5, 0.5, 0.5], ["Fe", "2h", 0.5, 0.5, 0.0987], ["Fe", "2h", 0.5, 0.5, 0.2962]], "relaxed_in": "r²SCAN", "starting_structure": "a calculated one from the Alexandria database"}, "values": {"mean_charges_e": {"Hf": 1.21, "Mn": -0.89, "Fe": -1.28}, "charges_of_unlike_sites_e": {"Hf1": 1.27, "Hf2": 1.27, "Hf3": 1.11}, "mean_basin_volumes_Å3": {"Hf": 14.3, "Mn": 17.7, "Fe": 17.1}}, "ground_state": {"method": "r²SCAN", "program": "our DFT code", "energy_above_hull_meV_per_atom": 77, "magnetic_order": "antiferromagnetic"}, "run_times": {"this_property": ["Our DFT code, r²SCAN single point with Bader charges (20 atoms, 288 k-points, spin-polarised): 1.9 min on 16 vCPUs (AMD EPYC)."]}}